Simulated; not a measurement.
{"formula": "Cr2Co3Ir3", "space_group": "P-6m2", "property": "Mössbauer parameters", "of": {"nucleus": "193Ir"}, "method": {"name": "r²SCAN", "program": "dft", "known_error": "These runs use the DFT code's usual PAW data, as the ground state did."}, "notes": ["The hyperfine field rests on the calculated magnetic order, leaves out its orbital and dipolar parts, which can be as large, and isn't given as a value. It has hardly been tested at this nucleus, and may be several times off.", "Spin–orbit coupling is left out, which can move the gradients at and beside Ir. In our tests it moved some heavy elements' by next to nothing, and Bi's in Bi₂Se₃ by over half.", "The gradients are those of the magnetic state, whose order, uneven filling of the orbitals or slight distortion can give a site a gradient or an asymmetry that the structure's symmetry forbids.", "The remaining notes are on the crystal's structure and ground state.", "r²SCAN puts the magnetic metals Cr, Fe and Co too low in energy beside many of their compounds, so one that has been made can seem unstable, most of all where that element is among its competing phases.", "r²SCAN can give a metal moments that are too large, or that the real one lacks, and can choose the wrong order."], "values": {"sites": {"Ir": {"isomer_shift_mm_per_s": 1.13, "quadrupole_splitting_mm_per_s": -1.67, "Vzz_1e21_V_per_m2": -10.8, "asymmetry": 0.07, "Vzz_axis": "at right angles to c", "contact_hyperfine_field_T": null}}}, "structure": {"cell": {"a": 5.327, "c": 4.167}, "sites": [["Cr", "1a", 0, 0, 0], ["Cr", "1d", "1/3", "2/3", 0.5], ["Co", "3j", 0.5008, 0.4992, 0], ["Ir", "3k", 0.8315, 0.1685, 0.5]], "relaxed_in": "r²SCAN", "starting_structure": "a calculated one from the Open Quantum Materials Database"}, "ground_state": {"method": "r²SCAN", "program": "dft", "energy_above_hull_meV_per_atom": 73, "magnetic_order": "ferrimagnetic"}, "notes_on_the_results": {"notes": ["The parameters are for atoms at rest. Velocities are for the γ ray of 73 keV. The splitting has the sign of eQVzz, for the ground level's tabulated quadrupole moment Q of +751 mb (Stone, IAEA, INDC(NDS)-0833, 2021).", "At Ir the calculation gives a contact hyperfine field of +52.6 T, counted as positive along the crystal's net spin moment.", "By Löwdin's projections in the DFT code, Ir's d orbitals hold 7.97 electrons, and dxy + dx²−y² − (dxz + dyz)/2 − dz² is +0.09, with z along the axis of Vzz. These counts move charge from anions to cations, so they compare only between sites with like neighbours, and to about 0.03 electron. A positive imbalance makes Vzz more positive, but uneven p orbitals, which aren't counted, often outweigh it.", "The isomer shift is against Ir metal, from the density at the nucleus by a straight line that is fitted to the measured shifts of 7 sites. So few sites make the known error itself unsure, and five of them are complex ions, which we calculated in salts of our own choice."]}, "run_times": {"this_property": ["r²SCAN single point with electric field gradients (8 atoms, 5,120 k-points, spin-polarised): 54 s on 16 vCPUs (Intel Xeon).", "r²SCAN single point with electric field gradients on a coarser k-mesh as a check (8 atoms, 2,160 k-points, spin-polarised): 3.2 min on 4 vCPUs (Intel Xeon).", "r²SCAN single point (8 atoms, 1,200 k-points, spin-polarised): 4.5 min on 4 vCPUs (Intel Xeon).", "Together these used 45 vCPU-minutes."]}}